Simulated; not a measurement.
{"formula": "CuFe3(PO4)4", "space_group": "Pm", "property": "Bader charges", "method": {"name": "r²SCAN+U (U = 3 eV on Cu and 2.5 eV on Fe), with Bader's analysis of the density", "program": "our DFT code", "known_error": "In our tests on over 100 crystals, our DFT code's and VASP's mean charges of an element differed by 0.01 e in the median, and by about 0.3 e at most, in perchlorates, where our DFT code's match a calculation with all the electrons."}, "notes": ["Sites are numbered by element in the order of the structure's list, and are given only where an element's atoms differ by 0.05 e or more.", "A Bader charge is not an oxidation state: in a salt it's usually smaller, and in an alloy it also counts how the atoms share the space.", "Our own script averages the atoms' charges, and gives any maximum of the density on a bond between two like atoms of a non-metal or metalloid to those atoms.", "The remaining notes are on the crystal's structure and ground state.", "In our tests on oxides, the gap in r²SCAN with a U missed measured ones by 0.5 eV on average, and was about as often too wide as too narrow.", "r²SCAN+U can choose the wrong magnetic order, or give one to a crystal that really has none."], "caution": "The crystal's structure or ground state is in some doubt; see the notes after the results.", "values": {"mean_charges_e": {"Cu": 1.4, "Fe": 2.03, "P": 3.88, "O": -1.44}, "charges_of_unlike_sites_e": {"O1": -1.48, "O2": -1.27, "O3": -1.44, "O4": -1.36, "O5": -1.48, "O6": -1.47, "O7": -1.49, "O8": -1.48, "O9": -1.36, "O10": -1.47, "O11": -1.47, "O12": -1.47}, "mean_basin_volumes_Å3": {"Cu": 9.7, "Fe": 8.0, "P": 2.8, "O": 14.7}}, "structure": {"cell": {"a": 4.848, "b": 5.87, "c": 9.876, "beta": 92.45}, "sites": [["Cu", "1a", -0.007, 0, 0.0036], ["Fe", "1a", 0.3213, 0, 0.5292], ["Fe", "1b", 0.4127, 0.5, 0.093], ["Fe", "1b", 0.8237, 0.5, 0.5794], ["P", "1a", 0.4643, 0, 0.2047], ["P", "1a", 0.7881, 0, 0.7068], ["P", "1b", 0.256, 0.5, 0.4023], ["P", "1b", 0.9347, 0.5, 0.9058], ["O", "1a", 0.0944, 0, 0.6853], ["O", "1a", 0.1464, 0, 0.1737], ["O", "1a", 0.4938, 0, 0.3594], ["O", "1a", 0.7403, 0, 0.8592], ["O", "1b", 0.1841, 0.5, 0.2524], ["O", "1b", 0.5667, 0.5, 0.428], ["O", "1b", 0.631, 0.5, 0.9283], ["O", "1b", 1.0008, 0.5, 0.7571], ["O", "2c", 0.0986, 0.3034, 0.9816], ["O", "2c", 0.1168, 0.2974, 0.4783], ["O", "2c", 0.5942, 0.2127, 0.1442], ["O", "2c", 0.6316, 0.2016, 0.6342]], "relaxed_in": "r²SCAN+U (U = 3 eV on Cu and 2.5 eV on Fe)", "starting_structure": "a calculated one from the Alexandria database"}, "ground_state": {"method": "r²SCAN+U", "program": "our DFT code", "energy_above_hull_meV_per_atom": 51, "magnetic_order": "ferrimagnetic", "kind_of_order_is_decided_in_this_method": false}, "notes_on_the_results": {"notes": ["The remaining notes are on the crystal's structure and ground state.", "The magnetic order is undecided, since the lowest states are too close to rank with confidence.", "The gap depends on the order: in r²SCAN+U and on the same k-points, another state, with opposed spins and no net moment, has a gap that is 0.07 eV wider."]}, "run_times": {"this_property": ["Our DFT code, r²SCAN+U single point with Bader charges (24 atoms, 168 k-points, spin-polarised): 2.0 min on 16 vCPUs (AMD EPYC)."]}}